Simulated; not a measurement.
{"formula": "RbUO2(NO3)3", "space_group": "R-3c", "property": "vacancy", "of": {"defect": "Rb vacancy", "charge": 0}, "method": {"name": "r²SCAN supercell, relaxed in a fixed cell", "program": "dft", "known_error": "In 25 pure metals the vacancy's energy was 0.3 eV from the measured one on average and up to 1.1 eV off, and five vacancies other than O's in compounds with a gap were 0.2 to 1.1 eV too low; no alloy or metallic compound was checked, and of magnetic compounds only two oxides, whose O vacancies were 0.3 and 0.9 eV too high."}, "notes": ["It is in a supercell of 128 atoms that repeats every 12.6 Å.", "In the compound the chemical potential of Rb is at most its element's, and wherever it is lower, the vacancy costs less by as much.", "Only the neutral defect was calculated, though in a crystal with a gap a charged one may cost less.", "The values leave out spin–orbit coupling.", "The remaining notes are on the crystal's structure and ground state.", "Where empty 5f levels set the gap, that in r²SCAN can be far narrower than a hybrid functional's, and we haven't tested it against measurement.", "With spin–orbit coupling a gap in r²SCAN is usually too narrow, so it needn't be nearer the real one than the gap without."], "caution": "Some of these results are doubtful; see the notes after them.", "structure": {"cell": {"a": 9.425, "c": 18.851}, "sites": [["Rb", "6b", 0, 0, 0], ["U", "6a", 0, 0, 0.25], ["N", "18e", 0.3096, 0, 0.25], ["O", "12c", 0, 0, 0.1563], ["O", "18e", 0.4381, 0, 0.25], ["O", "36f", 0.0302, 0.4951, 0.911]], "relaxed_in": "r²SCAN", "starting_structure": "a measured one from the Crystallography Open Database"}, "values": {"formation_energy_with_its_atom_put_in_its_element_eV": 6.94, "the_same_with_no_atom_moved_eV": 7.02, "element_as": "bcc Rb (space group Im-3m)", "change_of_net_moment_muB": 1.0}, "ground_state": {"method": "r²SCAN", "program": "dft", "energy_above_hull_meV_per_atom": 0, "magnetic_order": "none"}, "notes_on_the_results": {"notes": ["Those differ slightly, which adds to the error of any difference between the runs, and can by itself fail a check.", "Relaxing moves the nearest atoms: 14 O by 0.08 Å outwards on average.", "The crystal's gap in r²SCAN is 3.05 eV, and the vacancy leaves 1.0 empty states about 0.1 eV above the valence band.", "Many real oxides, nitrides and halides trap a hole on one or two anions beside a cation's vacancy, and a functional without exact exchange tends to spread it. So such a vacancy's empty levels may lie much deeper in the gap, and nothing here shows that it is a shallow acceptor.", "A learned potential (PET-OMat) gave DFT its first guess, and found no other low minimum by pushing the atoms around this vacancy."]}, "run_times": {"this_property": ["The learned potential PET-OMat, relaxations of a supercell with a vacancy (127 atoms, 1 defect position): 8.0 min on 16 vCPUs (AMD EPYC).", "r²SCAN relaxation in a fixed cell, 2 runs (4 k-points, 6 steps): 30 s (128 atoms) and 34 s (127 atoms) on 16 vCPUs (AMD EPYC).", "r²SCAN single point, 4 runs (127 atoms, spin-polarised): from 95 s (4 k-points) to 4.7 min (3×3×3 k-mesh) on 16 vCPUs (AMD EPYC), summing to 9.7 min.", "r²SCAN relaxation in a fixed cell (127 atoms, 4 k-points, spin-polarised, 5 steps): 5.2 min on 16 vCPUs (AMD EPYC).", "r²SCAN single point (32 atoms, 16 k-points): 12 s on 4 vCPUs (AMD EPYC).", "r²SCAN single point (32 atoms, 108 k-points): 8 s on 16 vCPUs (AMD EPYC).", "Together these used 6.4 vCPU-hours.", "Its runs, timed or not, include those on the perfect crystal, but not any shared ones behind its element's energy."]}}